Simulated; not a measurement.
{"formula": "Li4FeTaO6", "space_group": "C2", "property": "Bader charges", "method": {"name": "r²SCAN+U (U = 2.5 eV on Fe), with Bader's analysis of the density", "program": "our DFT code", "known_error": "In our tests on over 100 crystals, our DFT code's and VASP's mean charges of an element differed by 0.01 e in the median, and by about 0.3 e at most, in perchlorates, where our DFT code's match a calculation with all the electrons."}, "notes": ["A Bader charge is not an oxidation state: in a salt it's usually smaller, and in an alloy it also counts how the atoms share the space.", "Our own script averages the atoms' charges, and gives any maximum of the density on a bond between two like atoms of a non-metal or metalloid to those atoms.", "The values leave out spin–orbit coupling.", "The remaining notes are on the crystal's structure and ground state.", "In our tests on oxides, the gap in r²SCAN with a U missed measured ones by 0.5 eV on average, and was about as often too wide as too narrow.", "r²SCAN+U can choose the wrong magnetic order, or give one to a crystal that really has none."], "values": {"mean_charges_e": {"Li": 0.9, "Fe": 1.88, "Ta": 2.96, "O": -1.41}, "mean_basin_volumes_Å3": {"Li": 3.0, "Fe": 7.4, "Ta": 8.8, "O": 13.8}}, "structure": {"cell": {"a": 5.157, "b": 8.901, "c": 5.132, "beta": 109.81}, "sites": [["Li", "2a", 0, 0, 0], ["Li", "2a", 0, 0.317, 0], ["Li", "2a", 0, 0.6715, 0], ["Li", "2b", 0, 0.1607, 0.5], ["Fe", "2b", 0, 0.8293, 0.5], ["Ta", "2b", 0, 0.4944, 0.5], ["O", "4c", 0.2252, 0.6586, 0.7355], ["O", "4c", 0.2421, 0.4869, 0.2707], ["O", "4c", 0.2505, 0.839, 0.2675]], "relaxed_in": "r²SCAN+U (U = 2.5 eV on Fe)", "starting_structure": "a calculated one from the Open Quantum Materials Database"}, "ground_state": {"method": "r²SCAN+U", "program": "our DFT code", "energy_above_hull_meV_per_atom": 18, "magnetic_order": "antiferromagnetic"}, "run_times": {"this_property": ["Our DFT code, r²SCAN+U single point with Bader charges (24 atoms, 180 k-points, spin-polarised): 44 s on 16 vCPUs (AMD EPYC)."]}}